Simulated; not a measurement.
{"formula": "KCrCl2F", "space_group": "P4/mmm", "property": "Bader charges", "method": {"name": "r²SCAN+U (U = 1 eV on Cr), with Bader's analysis of the density", "program": "our DFT code", "known_error": "In our tests on over 100 crystals, our DFT code's and VASP's mean charges of an element differed by 0.01 e in the median, and by about 0.3 e at most, in perchlorates, where our DFT code's match a calculation with all the electrons."}, "notes": ["A Bader charge is not an oxidation state: in a salt it's usually smaller, and in an alloy it also counts how the atoms share the space.", "Our own script averages the atoms' charges, and gives any maximum of the density on a bond between two like atoms of a non-metal or metalloid to those atoms.", "Electrons between the atoms, as in an electride, count as an atom's unless the density has a maximum there.", "The remaining notes are on the crystal's structure and ground state.", "r²SCAN+U can choose the wrong magnetic order, or give one to a crystal that really has none."], "caution": "The crystal's structure or ground state is in some doubt; see the notes after the results.", "values": {"mean_charges_e": {"K": 0.87, "Cr": 1.52, "Cl": -0.79, "F": -0.8}, "mean_basin_volumes_Å3": {"K": 20.4, "Cr": 10.9, "Cl": 29.3, "F": 15.0}}, "structure": {"cell": {"a": 5.168, "c": 3.927}, "sites": [["K", "1a", 0, 0, 0], ["Cr", "1d", 0.5, 0.5, 0.5], ["Cl", "2e", 0, 0.5, 0.5], ["F", "1c", 0.5, 0.5, 0]], "relaxed_in": "r²SCAN+U (U = 1 eV on Cr)", "starting_structure": "a calculated one from the Alexandria database"}, "ground_state": {"method": "r²SCAN+U", "program": "our DFT code", "energy_above_hull_meV_per_atom": 6, "magnetic_order": "antiferromagnetic"}, "notes_on_the_results": {"notes": ["The remaining notes are on the crystal's structure and ground state.", "The lowest calculated mixture of competing phases rests on the fitted energy of Cr, with which that metal's compounds are usually off by 0.1 eV for each of its atoms, and seldom by over 0.3. Alloys and other metal-rich compounds of Cr are left out in r²SCAN+U, and one of them might lower the mixture.", "The Cr ions lie on a symmetry axis and, by a rough count from the net moment, may have their d level partly filled, and no run started from a Jahn–Teller distortion that alternates from ion to ion. So r²SCAN+U could have missed a gap that needs such a distortion, or an order of the orbitals or charges.", "The crystal comes out as a metal with its U, which suits insulators: a U favours moments, and an order of charges or orbitals that would open a gap can be missed."]}, "run_times": {"this_property": ["Our DFT code, r²SCAN+U single point with Bader charges (10 atoms, 400 k-points, spin-polarised): 44 s on 4 vCPUs (Intel Xeon)."]}}